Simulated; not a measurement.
{"series": "Zr(CH3O)(MeCp)(CH3)* → Zr(CH3O)(MeCp)* + CH3* (MeCp is methylcyclopentadienyl, C6H7), on the clean faces of conductors", "what_changes": "the face", "about": "These values are gathered from the members' own records, and the series may have further members that aren't given here. A pair of members is compared in the methods that have both. The methods disagree on it if two put it in opposite orders, each by more than any stated margin, and it's otherwise too close to tell if one is within that margin. Signs are counted likewise. A percentage is null where the mean size is within the margin. Agreement between methods doesn't show that they're right.", "quantities": [{"quantity": "the reaction's energy, in eV", "methods_and_checks": ["Plane-wave PAW DFT. rev-vdW-DF2 made the structures and vibrations, from starts that learned potentials proposed, and r²SCAN+rVV10, optB88-vdW and RPBE are single points on those structures. optB88-vdW is close kin to rev-vdW-DF2, so their agreement shows little, and RPBE has no dispersion, so it binds large fragments too weakly. A star marks what is adsorbed. Each fragment is alone in its cell on a clean face, where a film that grows is crowded and rough. Energies are electronic, with no zero-point energy unless they say so. Against 9 binding energies of H, O and small molecules on Ru, Rh and Ir, derived from measurements, the mean absolute error was 0.33 eV (29% of the mean size) in rev-vdW-DF2, 0.49 (43%) in r²SCAN+rVV10, 0.33 (29%) in optB88-vdW and 0.29 (25%) in RPBE. In rev-vdW-DF2, all of them were too strong. RPBE's error is mostly that of NH₃ and two alkanes, which it binds too weakly or not at all. In rev-vdW-DF2, 7 differences between them of over 0.2 eV (0.61 on average) were 25% off, and 100% had the right sign. So rev-vdW-DF2 missed our pass mark (0.2 eV and 25%, with differences under 50% off and 85% right in sign). Trends between faces are barely tested. No measured case had a halogen, a precursor or a large ligand, or was on Mo or a compound. In all 26 whole reactions that were checked against tabulated enthalpies (of metal halides, carbonyls and RuO₄), all four methods put the way from the gaseous precursor to the film too far uphill, by a mean 1.6 to 1.9 eV a molecule (47% to 57% of the mean size). Their spread doesn't show this error, and how it's shared among the steps is unknown."], "members": [{"member": "D0₂₃-ZrAl₃(110)", "rev-vdW-DF2": -0.27, "r²SCAN+rVV10": -0.2, "optB88-vdW": -0.29, "RPBE": -0.48}, {"member": "ZrSi₂(021)", "rev-vdW-DF2": -1.06, "r²SCAN+rVV10": -1.17, "optB88-vdW": -1.0, "RPBE": -1.17}], "agreement": {"margin": 0.05, "all methods but RPBE": {"on_each_member's_sign": {"agree": 2, "disagree": 0}, "on_each_pair's_order": {"agree": 1, "disagree": 0}}, "all methods": {"on_each_member's_sign": {"agree": 2, "disagree": 0}, "on_each_pair's_order": {"agree": 1, "disagree": 0}}, "r²SCAN+rVV10 against rev-vdW-DF2": {"on_each_member's_sign": {"agree": 2, "disagree": 0}, "on_each_pair's_order": {"agree": 1, "disagree": 0}, "mean_difference": -0.02, "mean_absolute_difference_as_percent_of_the_mean_size": 13.5, "mean_absolute_difference_in_changes_between_members_as_percent_of_their_mean_size": 22.8}, "optB88-vdW against rev-vdW-DF2": {"on_each_member's_sign": {"agree": 2, "disagree": 0}, "on_each_pair's_order": {"agree": 1, "disagree": 0}, "mean_difference": 0.02, "mean_absolute_difference_as_percent_of_the_mean_size": 6.0, "mean_absolute_difference_in_changes_between_members_as_percent_of_their_mean_size": 10.1}, "RPBE against rev-vdW-DF2": {"on_each_member's_sign": {"agree": 2, "disagree": 0}, "on_each_pair's_order": {"agree": 1, "disagree": 0}, "mean_difference": -0.16, "mean_absolute_difference_as_percent_of_the_mean_size": 24.1, "mean_absolute_difference_in_changes_between_members_as_percent_of_their_mean_size": 12.7}}}, {"quantity": "the barrier, as the rise from the reactants to the highest of them, the top and the products, in eV", "methods_and_checks": ["Plane-wave PAW DFT. rev-vdW-DF2 made the structures and vibrations, from starts that learned potentials proposed, and r²SCAN+rVV10, optB88-vdW and RPBE are single points on those structures. optB88-vdW is close kin to rev-vdW-DF2, so their agreement shows little, and RPBE has no dispersion, so it binds large fragments too weakly. A star marks what is adsorbed. Each fragment is alone in its cell on a clean face, where a film that grows is crowded and rough. Energies are electronic, with no zero-point energy unless they say so. Against 15 barriers of small molecules on Ru, Rh, Ir and NiAl, derived from measurements (three are those of functionals that match molecular beams, one of them RPBE), the mean absolute error was 0.41 eV (46% of the mean size) in rev-vdW-DF2, 0.50 (55%) in r²SCAN+rVV10, 0.35 (39%) in optB88-vdW and 0.16 (18%) in RPBE. On average rev-vdW-DF2 put the 7 from the gas 0.56 eV (77%) too low, the 5 splittings on the surface 0.29 eV (31%) too low and the 3 recombinations 0.28 eV (22%) too high. In rev-vdW-DF2, 29 differences between them of over 0.2 eV (0.87 on average) were 58% off, and 86% had the right sign. So rev-vdW-DF2 missed our pass mark (0.2 eV and 25%, with differences under 50% off and 85% right in sign). RPBE met it. Trends between faces are barely tested. No measured case had a halogen, a precursor or a large ligand, or was on Mo or a silicide. In all 26 whole reactions that were checked against tabulated enthalpies (of metal halides, carbonyls and RuO₄), all four methods put the way from the gaseous precursor to the film too far uphill, by a mean 1.6 to 1.9 eV a molecule (47% to 57% of the mean size). Their spread doesn't show this error, and how it's shared among the steps is unknown."], "members": [{"member": "D0₂₃-ZrAl₃(110)", "rev-vdW-DF2": 0.3, "r²SCAN+rVV10": 0.36, "optB88-vdW": 0.28, "RPBE": 0.27}, {"member": "ZrSi₂(021)", "note": "The reactants are still whole on both sides of this saddle, so it only changes how they're bound.", "rev-vdW-DF2": 0.3, "r²SCAN+rVV10": 0.24, "optB88-vdW": 0.35, "RPBE": 0.29}], "agreement": {"margin": 0.05, "all methods but RPBE": {"on_each_member's_sign": {"agree": 2, "disagree": 0}, "on_each_pair's_order": {"agree": 0, "disagree": 1}}, "all methods": {"on_each_member's_sign": {"agree": 2, "disagree": 0}, "on_each_pair's_order": {"agree": 0, "disagree": 1}}, "r²SCAN+rVV10 against rev-vdW-DF2": {"on_each_member's_sign": {"agree": 2, "disagree": 0}, "on_each_pair's_order": {"agree": 0, "disagree": 0, "too_close_to_tell": 1}, "mean_difference": 0.0, "mean_absolute_difference_as_percent_of_the_mean_size": 20.0, "mean_absolute_difference_in_changes_between_members_as_percent_of_their_mean_size": null}, "optB88-vdW against rev-vdW-DF2": {"on_each_member's_sign": {"agree": 2, "disagree": 0}, "on_each_pair's_order": {"agree": 0, "disagree": 0, "too_close_to_tell": 1}, "mean_difference": 0.015, "mean_absolute_difference_as_percent_of_the_mean_size": 11.7, "mean_absolute_difference_in_changes_between_members_as_percent_of_their_mean_size": null}, "RPBE against rev-vdW-DF2": {"on_each_member's_sign": {"agree": 2, "disagree": 0}, "on_each_pair's_order": {"agree": 0, "disagree": 0, "too_close_to_tell": 1}, "mean_difference": -0.02, "mean_absolute_difference_as_percent_of_the_mean_size": 6.7, "mean_absolute_difference_in_changes_between_members_as_percent_of_their_mean_size": null}}}]}